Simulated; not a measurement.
{"formula": "La2NiRu3", "space_group": "R-3m", "property": "band gap", "method": {"name": "HSE06, without phonons or spin–orbit coupling", "program": "our DFT code", "known_error": "In our tests HSE06 closed several narrow gaps, of up to 0.3 eV, and an optical one of 0.75 eV. A zero can also be false where the real crystal has a lower symmetry."}, "structure": {"cell": {"a": 5.302, "c": 13.459}, "sites": [["La", "6c", 0, 0, 0.3781], ["Ni", "3a", 0, 0, 0], ["Ru", "9d", 0.5, 0, 0.5]], "relaxed_in": "r²SCAN", "starting_structure": "a guess, made by putting other elements into another crystal's structure, and relaxing or resizing it with learned potentials"}, "values": {"band_gap_eV": 0.0}, "ground_state": {"method": "r²SCAN", "program": "our DFT code", "energy_above_hull_meV_per_atom": 3, "band_gap_eV": 0.0, "magnetic_order": "none"}, "repeats": [{"of": "relaxation and ground state", "report": ["VASP relaxed La₂NiRu₃ again in r²SCAN, from our DFT code's structure but with its own starting spins, with VASP's own PAW files and energies of the elements. Our DFT code's values are in brackets.", "It has space group R-3m, with a = 5.297 Å (5.302 Å), c = 13.473 Å (13.459 Å), and no atom shifted by more than 0.003 Å within the cell.", "Formation energy: −0.199 eV per atom (−0.198).", "Volume: 18.19 Å³ per atom (18.20).", "Gap in HSE06: 0.00 eV (0.00).", "Gap in r²SCAN: 0.00 eV (0.00)."], "run_times": {"this_calculation": ["The learned potential PET-OMat, finite-difference Hessian to precondition DFT's relaxation (6 atoms): 10 s on 4 vCPUs (AMD EPYC).", "Our DFT code, HSE06 single point with band energies (6 atoms, 3×3×3 k-mesh, bands at 2 k-points): 9 s on 16 vCPUs (AMD EPYC)."]}}], "run_times": {"this_property": ["Our DFT code, HSE06 single point with band energies (6 atoms, 5×5×5 k-mesh, bands at 9 k-points): 20 s on 16 vCPUs (AMD EPYC)."]}}